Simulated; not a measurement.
{"formula": "Sr2V2O7", "space_group": "C2/m", "property": "point defect", "of": {"defect": "interstitial V"}, "method": {"name": "r²SCAN supercell at one k-point, searched from several starting structures in PBEsol, corrected for its size, and set against HSE06's band edges", "program": "VASP 6.6.1, with our DFT code for the band edges and the permittivity, and pydefect 0.10.1 for the correction"}, "notes": ["Charges from +5 to −1 were calculated, in a supercell of 55 atoms whose images lie 9.7 Å apart. There, at one mean-value k-point, away from Γ, VASP relaxed 31 defect structures with PBEsol, and then, with r²SCAN, the best at each charge that the defect held. A relaxation stops, often at its first step in the second functional, once it is predicted to gain under 4 meV more in the first or 8 meV in the second, and that gain is counted. One that runs out of steps may have up to 50 meV left. The size correction (after Kumagai and Oba) uses a static permittivity of 7.9 to 9.2 by axis.", "Only its likeliest places were calculated, so a lower one may have been missed. Only the nearest neighbours are listed, so longer bonds may be left out.", "The remaining notes are on the crystal's structure and ground state.", "In our tests on thirteen oxides of pentavalent V, the gap in r²SCAN was from 13% narrower than the measured one to 30% wider, and more often wider."], "caution": "Some of these results are doubtful; see the notes after them.", "structure": {"cell": {"a": 7.604, "b": 9.711, "c": 4.994, "beta": 101.29}, "sites": [["Sr", "4g", 0, 0.3012, 0], ["V", "4i", 0.2186, 0, 0.4168], ["O", "2c", 0, 0, 0.5], ["O", "4i", 0.3717, 0, 0.7096], ["O", "8j", 0.2408, 0.143, 0.2331]], "relaxed_in": "r²SCAN", "starting_structure": "a calculated one from the Alexandria database"}, "values": {"stable_charges": null, "transition_levels": null, "formation_energy_with_fermi_level_at_valence_band_top_eV": null, "formation_energy_with_fermi_level_in_mid_gap_eV": null}, "ground_state": {"method": "r²SCAN", "program": "our DFT code", "energy_above_hull_meV_per_atom": 26, "magnetic_order": "none"}, "notes_on_the_results": {"notes": ["The band edges are HSE06's, by our DFT code, 4.9 eV apart. Aligned by the mean electrostatic potential, HSE06's valence-band top lies 0.70 eV below r²SCAN's, and its conduction-band bottom 0.53 eV above r²SCAN's, whose gap is 3.66 eV with the supercell's settings. Unless it is said below, a deep level stays put while those edges move, so its depth changes by that edge's shift.", "The defect's levels aren't settled, since at a charge of +5 the whole cell rearranged. Started from the same rearrangement, the perfect supercell gains nothing that matters in PBEsol, so the rearrangement is the defect's own, and reaches too far for this cell.", "The study goes on without counting those runs of the defect, so none of the numbers below is settled. That leaves no calculated state at a charge of +5, though one there may be stable. It may lie far lower, so any formation energy below may be far too high, and any charge beyond those that were calculated is a guess. As the Fermi level rises through the gap, the defect's charge goes from +4 to +3, then +2, then +1, then 0. (+4/+3) lies 1.02 eV above the valence-band top and 3.88 eV below the conduction-band bottom. (+3/+2) lies 2.01 eV above the valence-band top and 2.88 eV below the conduction-band bottom. (+2/+1) lies 3.18 eV above the valence-band top and 1.72 eV below the conduction-band bottom. (+1/0) lies 3.75 eV above the valence-band top and 1.15 eV below the conduction-band bottom.", "At a charge of +3, with two unpaired electrons and 80% of the atoms' spin on one V, it has 4 O at 1.86 to 1.93 Å, and one Sr atom has moved 1.8 Å away from it. At a charge of +2, with three unpaired electrons and 87% of the atoms' spin on two V, it has 5 O at 1.86 to 2.10 Å, and one Sr atom has moved 1.3 Å away from it. At a charge of +4, with one unpaired electron and 70% of the atoms' spin on one V, it has 4 O at 1.75 to 1.86 Å, and one Sr atom has moved 1.9 Å away from it. At a charge of +1, with two unpaired electrons and 89% of the atoms' spin on three V, it has 5 O at 1.87 to 2.18 Å, and one Sr atom has moved 1.1 Å away from it. At a charge of 0, with three unpaired electrons and 88% of the atoms' spin on four V, it has 5 O at 1.89 to 2.21 Å, and one Sr atom has moved 1.1 Å away from it.", "Formation energy, not settled: 3.67 eV with the Fermi level in mid-gap (−4.26 eV at the valence-band top and 5.70 eV at the conduction-band bottom), under the conditions of growth that favour the defect most, with a chemical potential, counted from the element at 0 K, of −5.28 eV for V, in equilibrium with solid Sr₃V₂O₈ from the Materials Project and solid Sr₂V₃O₉ from the Materials Project. Under the conditions that favour it least, it costs 0.96 eV more. Where the energy is below zero, the defect would form until it had moved the Fermi level.", "At a charge of +3 the defect can capture an electron from the conduction-band bottom, which frees 2.88 eV. Its luminescence isn't settled, since its levels aren't, so these numbers are only for information. The atoms then move, by 7.4 amu^½ Å in mass-weighted distance, and give 0.94 eV to phonons, so the emission peaks at 1.94 eV. Of that relaxation, 0.37 eV is the correction for the cell's size, mostly for the ions' polarisation beyond it. The motion and its forces are only those within the cell. By the forces that set off that motion, the phonons' mean energy is 50 meV, and so the Huang–Rhys factor is 19. That makes the band 0.51 eV wide at half its height in the cold, and 0.59 eV at 300 K. The two states' parabolas cross 1.0 eV up, which is the classical barrier to capture without light. Any error in HSE06's gap passes into these energies.", "At a charge of +5 at least one starting structure didn't settle, or rearranged the whole cell, and is left out. Where V has a partly filled d or f shell, its levels are less sure, since r²SCAN misplaces such a shell. The spin isn't settled, since with four unpaired electrons the charge of +1 lies only about 0.02 eV higher than with two; and with five unpaired electrons the charge of 0 lies only about 0.01 eV higher than with three.", "These further numbers aren't settled. A state at a charge of +5 isn't counted, since the whole cell rearranged. If it is counted, then by r²SCAN's own states, at +5, +4, +3, +2, +1, 0 and −1, (+5/+3) lies 1.39 eV above the valence-band top.", "The remaining notes are on the crystal's structure and ground state.", "The crystal lies 26 meV per atom above another structure of this formula, in space group P4_1."], "on_the_method": {"known_error": "This sort of defect wasn't checked systematically, but donors' levels deeper than 0.1 eV were 0.4 eV from measured ones on average, and anion vacancies' 0.6 eV; formation energies were 0.5 eV off for Schottky and Frenkel pairs, nearly all in halides, and a like calculation of neutral oxygen vacancies was 0.8 eV off."}}, "run_times": {"this_property": ["Our DFT code, r²SCAN single point (11 atoms, 48 k-points): 9 s on 4 vCPUs (AMD EPYC).", "Our DFT code, HSE06 single point with band energies (11 atoms, 36 k-points, bands at 4 k-points): 41 s on 16 vCPUs (AMD EPYC).", "Our DFT code, r²SCAN single point with band energies (11 atoms, 135 k-points, bands at 4 k-points): 10 s on 4 vCPUs (AMD EPYC).", "Our DFT code, r²SCAN DFPT Γ-point phonons, permittivity and Born charges with their ground state (11 atoms, 48 k-points, further k-points of its own for the field's response): 23 s on 16 vCPUs (AMD EPYC).", "pydefect, finite-size charge corrections, 38 runs: 2 to 4 s each on 4 vCPUs, summing to 79 s.", "Its runs, timed or not, include those on the perfect crystal, and any on an element, but not those behind its hull of competing phases."]}}